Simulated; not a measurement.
{"formula": "Fe3Sb2O4Br4", "space_group": "Cmce", "property": "relaxed structure and formation energy", "method": {"name": "r²SCAN+U+rVV10 (U = 2.5 eV on Fe)", "program": "dft", "known_error": "On oxides and halides with a U in our tests, it missed measured formation enthalpies by 0.03 eV per atom and volumes by 2% on average. Its competing phases and elements may have used one too. Put on one zero, their energies agreed within 0.13 meV per atom in nine of ten, but about one magnetic run in fifty ended in another state."}, "notes": ["A learned potential took the relaxation's first steps, and DFT finished it. No distortion of lower symmetry was looked for, except any that an order of spins or orbitals brings, so the crystal may be unstable against one.", "The values with spin–orbit coupling rest on a further run, with no atom moved and the spins started along c. All the others leave it out.", "The hull is built from a list of measured and predicted phases of these elements, in the same method. Most of those were relaxed by a learned potential and then loosely by DFT, which in a few left the potential's cell as it was.", "The energies of the metals with a U, and of O₂, F₂ and Cl₂, each have a shift that is fitted to measured formation enthalpies.", "A label such as Fe1 counts that element's sites, in the structure's order.", "Our list of phases has no other structure of this formula, so none was compared.", "In our tests on oxides, the gap in r²SCAN with a U missed measured ones by 0.5 eV on average, and was about as often too wide as too narrow.", "r²SCAN+U+rVV10 can choose the wrong magnetic order, or give one to a crystal that really has none."], "caution": "Some of these results are doubtful; see the notes after them.", "values": {"formation_energy_eV_per_atom": -1.223, "energy_above_hull_meV_per_atom": 0, "band_gap_eV": 2.34, "gap_is_direct": false, "least_direct_gap_eV": 2.36, "density_g_per_cm3": 4.68, "volume_Å3_per_atom": 21.69, "magnetic_order": "antiferromagnetic", "kind_of_order_is_decided_in_this_method": true, "net_moment_μB_per_formula_unit": 0.0, "formation_energy_with_spin_orbit_eV_per_atom": -1.216, "band_gap_with_spin_orbit_eV": 2.32, "dimensions_of_bonding": 2, "is_polar": false, "nearest_neighbours_Å": {"Fe–O": 1.92, "Sb–O": 1.95, "Fe–Br": 2.65}, "neighbours": {"Fe1": "2 O at 1.92 Å (180° apart) and 4 Br (2 at 2.72 and 2 at 2.80 Å) [FeO₂Br₄ octahedron, angles 83 to 97°]", "Fe2": "2 O at 1.96 Å (158° apart) and 4 Br (2 at 2.65 and 2 at 3.10 Å) [FeO₂Br₄ octahedron, uneven bonds, angles 78 to 109°]", "Sb": "3 O (1 at 1.95 and 2 at 2.03 Å), 1 Sb at 3.23 Å and 2 Br at 3.36 Å [1 more Br at 3.56 Å]", "O1": "1 Fe at 1.92 Å and 2 Sb at 2.03 Å", "O2": "1 Sb at 1.95 Å and 2 Fe at 1.96 Å", "Br1": "3 Fe (2 at 2.65 and 1 at 2.80 Å)", "Br2": "3 Fe (1 at 2.72 and 2 at 3.10 Å) and 2 Sb at 3.36 Å"}, "shortest_distances_of_other_pairs_Å": {"Fe–Fe": 3.15, "Fe–Sb": 3.49}, "lowest_mixture_of_other_formulas": [{"formula": "Fe7Sb10O18Br8", "space_group": "P-1", "share_of_atoms": 0.63, "formation_energy_eV_per_atom": -1.356, "structure_is_from": "the Materials Project"}, {"formula": "FeBr2", "space_group": "P-3m1", "share_of_atoms": 0.286, "formation_energy_eV_per_atom": -0.838, "structure_is_from": "the Materials Project"}, {"formula": "Fe3O4", "space_group": "Pnma", "share_of_atoms": 0.077, "formation_energy_eV_per_atom": -1.661, "structure_is_from": "the Materials Project"}, {"formula": "Sb", "share_of_atoms": 0.007}], "energy_above_that_mixture_meV_per_atom": -2}, "measured": ["Measured at an unlisted temperature: a = 6.310 Å, b = 12.396 Å and c = 14.529 Å (Zimmermann and Johnsson, Crystal Growth & Design, 2014; COD 4511950). The relaxed volume is 0.7% smaller. In the measured cell, the relaxed fractional coordinates put every atom within 0.04 Å of its measured place.", "Measured: volume 21.85 Å³/atom (293 K, diffraction)."], "structure": {"cell": {"a": 6.302, "b": 12.322, "c": 14.526}, "sites": [["Fe", "4a", 0, 0, 0], ["Fe", "8e", 0.25, 0.012, 0.25], ["Sb", "8f", 0, 0.1144, 0.4458], ["O", "8d", 0.3052, 0, 0], ["O", "8f", 0, 0.0417, 0.3262], ["Br", "8f", 0, 0.1255, 0.8395], ["Br", "8f", 0, 0.1669, 0.122]], "relaxed_in": "r²SCAN+U+rVV10 (U = 2.5 eV on Fe)", "before_relaxation": {"source": "a measured one from the Crystallography Open Database", "space_group": "Cmce", "cell": {"a": 6.31, "b": 12.396, "c": 14.529}, "sites": [["Fe", "4a", 0, 0, 0], ["Fe", "8e", 0.25, 0.0112, 0.25], ["Sb", "8f", 0, 0.112, 0.4451], ["O", "8d", 0.3056, 0, 0], ["O", "8f", 0, 0.0414, 0.3258], ["Br", "8f", 0, 0.1252, 0.8391], ["Br", "8f", 0, 0.165, 0.1212]]}}, "notes_on_the_results": {"notes": ["Through its 2 O and 4 Br, Fe1 shares edges with 4 Fe and 4 Sb. Through its 2 O and 4 Br, Fe2 shares faces with 2 Fe, edges with 2 Fe and 2 Sb, and corners with 2 Sb. Through its 3 O and 2 Br, Sb shares edges with 4 Fe and 1 Sb, and corners with 2 Fe and 2 Sb (Sb–Br–Sb 139°).", "The strongest bonds, judged by their lengths, form layers, and the shortest contact between those is Sb–Br at 3.56 Å.", "The formation energy is relative to Fe's fitted energy, rhombohedral Sb, O₂'s fitted energy and solid Br₂.", "Occupations of the d shells' natural orbitals, out of 1 for each spin, with U = 2.5 eV on Fe: Fe1, majority 1.00 × 4, 0.97 and minority 0.99, 0.16, 0.07, 0.05, 0.03; Fe2, majority 1.00 × 4, 0.98 and minority 0.99, 0.14, 0.07, 0.05, 0.04.", "The electrons with a U may settle in several states, and this is the lowest that a search found in this cell.", "The band gap is indirect, from the zone-boundary point k = (0.5, 0.5, 0.5) to a point near k = (0.51, 0.04, 0). The least direct gap lies at a point near k = (0.53, 0.1, 0). Here k is in the reciprocal axes of the conventional cell."]}, "run_times": {"relaxation_and_ground_state": ["The learned potential PET-OMat, first guess at the structure, which DFT may not use (26 atoms): 8 s on 4 vCPUs (AMD EPYC).", "r²SCAN+U+rVV10 single point, 19 runs (spin-polarised): from 13 s (26 atoms, 16 k-points, light settings) to 33 s (52 atoms, 12 k-points, light settings) on 16 vCPUs (AMD EPYC), summing to 6.3 min.", "r²SCAN+U+rVV10 single point, 4 runs (26 atoms, 16 k-points): from 17 s (light settings) to 43 s (spin-polarised, light settings) on 4 vCPUs (AMD EPYC), summing to 2.1 min.", "r²SCAN+U+rVV10 search for the lowest filling of the orbitals, 2 runs (26 atoms, 9 k-points, spin-polarised, light settings): 73 s to 5.1 min each on 4 vCPUs (AMD EPYC).", "r²SCAN+U+rVV10 relaxation, 4 runs (26 atoms, spin-polarised): from 41 s (16 k-points, 8 steps) to 2.2 min (80 k-points, 5 steps) on 16 vCPUs (AMD EPYC), summing to 5.6 min.", "r²SCAN+U+rVV10 single point with band energies, 4 runs (26 atoms, spin-polarised): from 26 s (12 k-points, bands at 14 k-points) to 2.4 min (80 k-points, bands at 86 k-points) on 16 vCPUs (AMD EPYC), summing to 6.6 min.", "r²SCAN+U+rVV10+SOC single point with band energies (26 atoms, 12 k-points, bands at 14 k-points): 4.7 min on 16 vCPUs (AMD EPYC).", "Together these used 6.8 vCPU-hours."]}}